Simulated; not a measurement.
{"formula": "ZnS", "space_group": "P6_3mc", "property": "point defect", "of": {"defect": "N on S's site", "site": ["S", "2b", "1/3", "2/3", 0.2186]}, "method": {"name": "HSE06 supercell at one k-point, with the atoms held where r²SCAN left them after a search in PBEsol, and corrected for its size", "program": "VASP 6.6.1, with our DFT code for the band gap and the permittivities, and pydefect 0.10.1 for the correction", "known_error": "Only two deep acceptors' levels were checked, which were 0.06 and 0.13 eV deeper than measured."}, "notes": ["Only the nearest neighbours are listed, so longer bonds may be left out.", "The remaining notes are on the crystal's structure and ground state.", "The gap in r²SCAN is typically 20 to 30% too narrow, by our tests."], "caution": "Some of these results are doubtful; see the notes after them.", "structure": {"cell": {"a": 3.81, "c": 24.913}, "sites": [["Zn", "2a", 0, 0, 0], ["Zn", "2b", "1/3", "2/3", 0.1249], ["Zn", "2b", "1/3", "2/3", 0.3751], ["Zn", "2b", "1/3", "2/3", 0.75], ["S", "2a", 0, 0, 0.0937], ["S", "2b", "1/3", "2/3", 0.2186], ["S", "2b", "1/3", "2/3", 0.4688], ["S", "2b", "1/3", "2/3", 0.8438]], "relaxed_in": "r²SCAN", "starting_structure": "a measured one from the Crystallography Open Database"}, "values": {"host_band_gap_eV": 3.39, "stable_charges": null, "transition_levels": [{"charges": "+1/-1", "above_valence_band_eV": null, "below_conduction_band_eV": null}]}, "ground_state": {"method": "r²SCAN", "program": "our DFT code", "energy_above_hull_meV_per_atom": 0, "magnetic_order": "none"}, "notes_on_the_results": {"notes": ["Charges from +1 to −1 were calculated, in a supercell of 112 atoms whose images lie 10.1 Å apart. There, at one mean-value k-point, away from Γ, VASP relaxed ten defect structures with PBEsol, and then, with r²SCAN, the best at each charge that the defect held. A relaxation stops, often at its first step in the second functional, once it is predicted to gain under 4 meV more in the first or 8 meV in the second, and that gain is counted. One that runs out of steps may have up to 50 meV left. The size correction (after Kumagai and Oba) uses a static permittivity of 8.5 to 8.6 by axis. Of three sites it is on the one that is lowest at a charge of −1, by 0.01 and 0.02 eV in PBEsol. Its other charges were started only there, and on another site its levels may differ. Of the four sites that S has, only three were calculated.", "VASP then ran HSE06 on two of the defect's structures and on the perfect cell, with the atoms held. Those are the states that were stable in r²SCAN or might become so, and the hybrid hasn't tested any other charge. The valence-band top is the perfect cell's highest level, moved by r²SCAN's step from its k-point to the true top, and the gap of 3.4 eV is HSE06's by our DFT code.", "As the Fermi level rises through the gap, the defect's charge seems to go from +1 to −1. (+1/−1) isn't settled: at a charge of 0, the search for a trapped hole found only one that has at most a quarter of its orbital on any one atom, and whose depth this method can't give. Such a carrier can still be a small polaron that one atom shares with its neighbours. By r²SCAN or r²SCAN+rVV10, with the self-interaction taken out, most that we examined had over two thirds of their orbital on seven atoms. Whatever that state's energy, the charges +1 and −1 cross 0.27 eV above the valence-band top and 3.11 eV below the conduction-band bottom, so the acceptor level is at least that deep. The charge of +1 may not be stable at all, since the state at a charge of 0 may lie lower.", "Counting from the valence-band top, the study from r²SCAN's energies, in the same gap, has (+1/−1) unsettled at 0.17 eV. Not all of that study's levels are settled.", "At a charge of −1, it has 4 Zn at 1.96 Å, where S had 4 Zn at 2.33 Å. At a charge of +1, it has 1 S at 1.82 Å and 3 Zn at 2.01 to 2.05 Å, where S had 4 Zn at 2.33 Å (of which 1 Zn is now 3.95 Å away), and lies 1.1 Å off the site, and one S atom has moved 1.1 Å towards the defect's site.", "HSE06 often makes so wide a gap too narrow, by a few tenths of an eV or, in the widest, by over 2 eV, so levels may lie further from one edge or both than is given, and one just inside the true gap may be missed.", "Another form of this crystal is 1 meV per atom lower, so this one may be unstable to a distortion that this supercell can't hold."]}, "run_times": {"this_property": ["Our DFT code, r²SCAN single point (16 atoms, 36 k-points): 8 s on 4 vCPUs (Intel Xeon 6975P-C).", "Our DFT code, HSE06 single point (16 atoms, 36 k-points): 28 s on 16 vCPUs (AMD EPYC).", "Our DFT code, r²SCAN single point with band energies (16 atoms, 128 k-points, bands at 4 k-points): 19 s on 4 vCPUs (Intel Xeon 6975P-C).", "Our DFT code, r²SCAN DFPT Γ-point phonons, permittivity and Born charges with their ground state (16 atoms, 98 k-points, further k-points of its own for the field's response): 97 s on 16 vCPUs (AMD EPYC).", "pydefect, finite-size charge corrections, 16 runs: 2 to 6 s each on 4 vCPUs, summing to 50 s.", "Its runs, timed or not, include those on the perfect crystal, and the semilocal search for the defect's structures."]}}